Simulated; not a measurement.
{"formula": "NbPt6Cu5", "space_group": "Cmmm", "property": "electric field gradients and quadrupole couplings", "method": {"name": "r²SCAN", "program": "dft", "known_error": "These runs use's own PAW data, which differ from the ground state's."}, "notes": ["The gradients are for atoms at rest. Vzz is the tensor's principal value of largest size. A coupling is the size of eQVzz/h, for the isotope's tabulated quadrupole moment Q (Stone, IAEA, INDC(NDS)-0833, 2021). A site's number counts its element's sites in the structure's order.", "Spin–orbit coupling is left out, which can move the gradients at and beside Pt. In our tests it moved some heavy elements' by next to nothing, and Bi's in Bi₂Se₃ by over half."], "caution": "Some of these results are doubtful; see the notes after them.", "structure": {"cell": {"a": 3.925, "b": 11.747, "c": 7.266}, "sites": [["Nb", "2a", 0, 0, 0], ["Pt", "4l", 0, 0.5, 0.2481], ["Pt", "8n", 0, 0.1673, 0.2538], ["Cu", "2d", 0, 0, 0.5], ["Cu", "4i", 0, 0.3294, 0], ["Cu", "4j", 0, 0.3368, 0.5]], "relaxed_in": "r²SCAN", "starting_structure": "a calculated one from the Alexandria database"}, "values": {"sites": {"Nb": {"Vzz_1e21_V_per_m2": -4.69, "asymmetry": 0.45, "isotope": "93Nb", "quadrupole_coupling_size_MHz": 36.3, "highest_NQR_line_MHz": 5.95}, "Pt1": {"Vzz_1e21_V_per_m2": 15.5, "asymmetry": 0.48, "Vzz_axis": "along c"}, "Pt2": {"Vzz_1e21_V_per_m2": 12.9, "asymmetry": 0.12, "Vzz_axis": "at 67° to its shortest bond (to Cu)"}, "Cu1": {"Vzz_1e21_V_per_m2": 1.97, "asymmetry": 0.31, "isotope": "63Cu", "quadrupole_coupling_size_MHz": 10.5, "highest_NQR_line_MHz": 5.33}, "Cu2": {"Vzz_1e21_V_per_m2": -2.47, "asymmetry": 0.11, "isotope": "63Cu", "quadrupole_coupling_size_MHz": 13.1, "highest_NQR_line_MHz": 6.57}, "Cu3": {"Vzz_1e21_V_per_m2": -1.13, "asymmetry": 0.85, "isotope": "63Cu", "quadrupole_coupling_size_MHz": 6.03, "highest_NQR_line_MHz": 3.36}}}, "ground_state": {"method": "r²SCAN", "program": "dft", "energy_above_hull_meV_per_atom": 5, "magnetic_order": "none"}, "notes_on_the_results": {"notes": ["By Löwdin's projections in the DFT code, Pt1's d orbitals hold 9.03 electrons, and dxy + dx²−y² − (dxz + dyz)/2 − dz² is −0.03, with z along the axis of Vzz; Pt2's d orbitals hold 9.09 electrons, and dxy + dx²−y² − (dxz + dyz)/2 − dz² is +0.01, with z along the axis of Vzz. These counts move charge from anions to cations, so they compare only between sites with like neighbours, and to about 0.03 electron. A positive imbalance makes Vzz more positive, but uneven p orbitals, which aren't counted, often outweigh it.", "The gradient at Pt1 and Pt2 is what is left of large parts that cancel.", "At Nb, Cu1, Cu2 and Cu3, a coarser mesh of k-points may change the gradient by up to a quarter, or by 0.04 × 10²¹ V/m² where it is small.", "We haven't compared a gradient at Pt1 and Pt2 with measurement, so the known error doesn't cover it.", "Where the asymmetry is near 1, Vzz's sign and axis say little."]}, "run_times": {"this_property": ["r²SCAN single point with electric field gradients (12 atoms, 1,152 k-points): 2.3 min on 4 vCPUs (Intel Xeon).", "r²SCAN single point with electric field gradients on a coarser k-mesh as a check (12 atoms, 540 k-points): 81 s on 4 vCPUs (Intel Xeon).", "r²SCAN single point (12 atoms, 540 k-points): 79 s on 4 vCPUs (Intel Xeon).", "Together these used 20 vCPU-minutes."]}}